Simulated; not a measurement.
{"subject": "A step of wet etching: the Si–C bond of Si(OH)₃–C₂H₅, attacked in water by HF, with 3 further water molecules", "context": "The cluster is a free molecule that stands for one site of a low-k film, as made or after a plasma, with no lattice to hold it. The etchant is met in dilute HF. Clusters and etchants are crossed systematically, so this needn't be a workable etch, and one step's rate isn't a film's etch rate.", "cluster_smiles": "C[CH2:2][Si:1](O)(O)O", "etchant_smiles": "[FH:3]", "numbered_atoms": "1 is the centre, 2 leaves it, and 3 or an atom like it attacks. Protons on N, O, S and halogens are free to move, so the names are of the starting forms.", "total_charge": 0, "method": {"search": "A learned potential (OrbMol-v2), with a correction for the solvent that we fitted to DFT, searched at random for the complexes, intermediates and saddles, with protons passing directly or by way of the other molecules. It kept only paths on which the named etchant breaks the named bond, though a water may bind the centre too, and which leave the cluster's other bonds whole. So an attack by another of the molecules, on another bond or on a capping group may be faster. Most of that search ran on a quicker network that we taught to copy the potential, which then refined the lowest. All structures are closed shells, so no path by way of radicals, or of the solid's own electrons and holes, was searched.", "structures_and_vibrations": "B3LYP-D4 in PySCF, in a C-PCM continuum of water with SMD's radii (but at least 2 Å for metals), then converged the lowest candidates, followed each saddle downhill to both its ends by relaxations in short steps, and gave the vibrations, by differences of its forces. Its basis is def2-SVP on H to F, and def2-TZVP on heavier atoms without the main groups' f functions, with diffuse functions on N, chalcogens and halogens. Every structure, vibration and energy here is from DFT or beyond. ", "energies": "Final energies are single points by PySCF, in the def2-TZVPD basis with density fitting, in SMD's continuum of water at 25 °C, with SMD18's radii for Br and I and at least 2 Å for each metal. Elements past Kr have def2's scalar-relativistic core potentials, and there is no other relativity, no spin–orbit coupling and no counterpoise correction. The second continuum is C-PCM, with 1.2 times the van der Waals radii (1.32 Å for H, and at least 2.4 Å for metals) and no surface tensions. The values in a vacuum are on the same structures. There most ions with two or more negative charges don't bind their last electrons, which only the basis holds in. CCSD(T) is a composite estimate of its basis limit in a vacuum, with ωB97M-V's solvation energy added: Hartree–Fock in quadruple zeta, MP2's correlation extrapolated from triple and quadruple zeta (both by PySCF), and Psi4's DLPNO-CCSD(T) less its local MP2 in triple zeta, with its normal cut-offs, but for a tight one on pairs and looser ones on triples. The bases are jun-cc-pV(n+d)Z for H, B to F and Al to Cl, cc-pwCVnZ for the d block, and aug-cc-pwCVnZ less its highest diffuse shell for the heavier p block, with core potentials from Cu on. The d block's outer cores and the heavier p block's d shells are correlated, and other cores are frozen. On 14 small reactions of ours, the local approximation was 0.014 eV (0.6% of their mean size) from canonical CCSD(T) on average, and at most 0.04 eV (3%), and bound every complex a little too weakly. ωB97M-V was repeated in def2-QZVPPD, as a check of the basis. Psi4 repeated ωB97M-V as a second code, with PCMSolver's IEF-PCM on the same spheres, in the median of five tilings. It began from PySCF's orbitals in a small basis, and took from PySCF SMD's surface tensions and any core potentials' integrals.", "charges_and_bond_orders": "Charges, Wiberg's bond orders (both in intrinsic atomic orbitals) and frontier levels are ωB97M-V's in SMD. Atoms are numbered by their lines in that point's own structure, and angles are in degrees.", "free_energies": "A free energy adds to each method's energy the zero-point and thermal terms of a rigid rotor and harmonic oscillator, with Grimme's free-rotor entropy for soft modes, at 1 mol/L. Each state is the lowest arrangement that was found for it, with no symmetry number or entropy of conformers, so values are for one bond. Changes of conformer and of hydrogen bonds, the moves of protons away from an intermediate's centre or within the reactants' and products' complexes, and a metal's uptake of water are all taken to be fast.", "barriers_and_rates": "The barrier is the largest rise in free energy along the path, from the separate reactants, their complex, or any intermediate that is reached before that rise's top. B3LYP-D4, with estimated thermal terms, judges which minima off the path are so reached. But where such a minimum seemed deep enough to raise the barrier, and its way in lay within about 30 kJ/mol of that top, ωB97M-V at 25 °C settles it for all methods. Every method's barrier is along the path that is lowest by ωB97M-V, which needn't be its own lowest. Rates are Eyring's, with no tunnelling or recrossing. The continuum is that of pure water at 25 °C at every temperature, which is a rough stand-in for a hot or concentrated bath, and its own entropy is counted in the energy. Bringing molecules together costs a gas's entropy here, so a barrier from the separate reactants probably grows too fast with temperature, by roughly 15 kJ/mol in 100 K, and these rates give no reliable activation energy."}, "known_errors": "These calculations missed their check against measurements, in every method. On 31 measured rates of molecules in water, ωB97M-V's barriers are 13 kJ/mol (17%) off on average, which is over a hundredfold in rate. It orders 49 of 53 clearly different pairs of molecules' rates rightly, but its differences are about as far off as the measured ones are large. Against 19 etch rates of Si, Ge and their compounds, each taken as one site's barrier, it's 27 kJ/mol (30%) off, and orders only 16 of 21 clear pairs rightly, so it doesn't predict selectivities. Its 22 activation energies are 30 kJ/mol (51%) too low on average. No molecule tested an oxidation, fluoride's attack on Si, or any bond of Si or Ge but Si–O, and nothing tested HfO₂, ZrO₂, a low-k film or any III–V compound but AlN. In our own tests, three new searches in place of the one, with an earlier and less thorough way of following them up, moved 102 barriers by 4 kJ/mol (6%) on average, 13 of them by over 10, and by at most 26. Converging and vibrating the structures again in a triple-zeta basis on every atom moved 21 smaller cases' barriers by 1.2 kJ/mol (1.4%) on average, and by at most 4. The forces leave out the grid's response. Adding it, on a finer grid, moved 34 structures' free energies by 0.3 kJ/mol on average (0.4% of a typical barrier), and by at most 3.", "separate_reactants": {"about": "The zero of every level is the cluster alone at 1 mol/L, and the etchant together with its waters at 1 mol/L, each in the continuum.", "cluster": {"centre": "Si3", "centre's_charge": 1.85, "centre's_neighbours": [{"atoms": "Si3–C2", "group": "CH₂(C), which leaves", "length_ang": 1.85, "bond_order": 0.78, "charge": -0.76}, {"atoms": "Si3–O4", "group": "OH", "length_ang": 1.651, "bond_order": 0.74, "charge": -0.92, "hydrogen_bonds_accepted": 0, "angle_from_the_leaving_atom": 114}, {"atoms": "Si3–O5", "group": "OH", "length_ang": 1.651, "bond_order": 0.75, "charge": -0.92, "hydrogen_bonds_accepted": 0, "angle_from_the_leaving_atom": 107}, {"atoms": "Si3–O6", "group": "OH", "length_ang": 1.65, "bond_order": 0.74, "charge": -0.91, "hydrogen_bonds_accepted": 0, "angle_from_the_leaving_atom": 114}], "highest_filled_eV": -10.55, "lowest_empty_eV": 0.738}, "etchant_with_its_waters": {"molecules": "HF + 3 H₂O", "highest_filled_eV": -11.694}}, "mechanism": "associative: the centre takes a new group, and the bond breaks afterwards", "lowest_path_found": [{"point": "the reactants' complex", "molecules": "SiC₂H₈O₃ + HF + 3 H₂O", "free_energy_at_25_C_kJ_per_mol": {"ωB97M-V": 21.6, "PBE0-D3(BJ)": 17.7, "r²SCAN-D4": 16.3, "LC-ωPBE-D3(BJ)": 24.4, "CCSD(T)": 24.4, "ωB97M-V in C-PCM": 20.1}, "energy_without_thermal_terms_by_ωB97M-V_kJ_per_mol": -40.2, "centre": "Si3", "centre's_charge": 1.82, "centre's_neighbours": [{"atoms": "Si3–C2", "group": "CH₂(C), which leaves", "length_ang": 1.848, "bond_order": 0.8, "charge": -0.73}, {"atoms": "Si3–O4", "group": "OH", "length_ang": 1.675, "bond_order": 0.68, "charge": -0.89, "hydrogen_bonds_accepted": 1, "angle_from_the_leaving_atom": 112}, {"atoms": "Si3–O5", "group": "OH", "length_ang": 1.639, "bond_order": 0.78, "charge": -0.93, "hydrogen_bonds_accepted": 0, "angle_from_the_leaving_atom": 110}, {"atoms": "Si3–O6", "group": "OH", "length_ang": 1.643, "bond_order": 0.77, "charge": -0.93, "hydrogen_bonds_accepted": 0, "angle_from_the_leaving_atom": 109}]}, {"point": "saddle 1", "what": "Between the two ends of its descents, Si3–F7 forms and H19 moves from F7 to O8.", "unstable_mode_per_cm": "225i", "that_mode_mostly_changes": ["Si3–F7", "F7–H19", "O8–H19"], "free_energy_at_25_C_kJ_per_mol": {"ωB97M-V": 75.0, "PBE0-D3(BJ)": 76.8, "r²SCAN-D4": 68.3, "LC-ωPBE-D3(BJ)": 80.3, "CCSD(T)": 82.6, "ωB97M-V in C-PCM": 77.3}, "energy_without_thermal_terms_by_ωB97M-V_kJ_per_mol": 13.1, "centre": "Si3", "centre's_charge": 1.81, "centre's_neighbours": [{"atoms": "Si3–C2", "group": "CH₂(C), which leaves", "length_ang": 1.865, "bond_order": 0.78, "charge": -0.72}, {"atoms": "Si3–O4", "group": "OH", "length_ang": 1.677, "bond_order": 0.7, "charge": -0.87, "hydrogen_bonds_accepted": 1, "angle_from_the_leaving_atom": 120}, {"atoms": "Si3–O5", "group": "OH", "length_ang": 1.705, "bond_order": 0.66, "charge": -0.95, "hydrogen_bonds_accepted": 0, "angle_from_the_leaving_atom": 103}, {"atoms": "Si3–O6", "group": "OH", "length_ang": 1.678, "bond_order": 0.7, "charge": -0.87, "hydrogen_bonds_accepted": 1, "angle_from_the_leaving_atom": 117}, {"atoms": "Si3–F7", "group": "F", "length_ang": 2.208, "bond_order": 0.2, "charge": -0.61, "hydrogen_bonds_accepted": 1, "angle_from_the_leaving_atom": 82}], "other_changing_bonds": [{"atoms": "F7–H19", "length_ang": 1.216, "bond_order": 0.34}, {"atoms": "O8–H19", "length_ang": 1.141, "bond_order": 0.49}]}, {"point": "intermediate 1", "what": "an adduct", "molecules": "SiC₂H₈O₃F⁻ + H₃O⁺ + 2 H₂O", "free_energy_at_25_C_kJ_per_mol": {"ωB97M-V": 64.9, "PBE0-D3(BJ)": 65.3, "r²SCAN-D4": 58.1, "LC-ωPBE-D3(BJ)": 66.8, "CCSD(T)": 71.9, "ωB97M-V in C-PCM": 72.9}, "energy_without_thermal_terms_by_ωB97M-V_kJ_per_mol": -3.0, "centre": "Si3", "centre's_charge": 1.82, "centre's_neighbours": [{"atoms": "Si3–C2", "group": "CH₂(C), which leaves", "length_ang": 1.884, "bond_order": 0.74, "charge": -0.73}, {"atoms": "Si3–O4", "group": "OH", "length_ang": 1.773, "bond_order": 0.54, "charge": -0.9, "hydrogen_bonds_accepted": 1, "angle_from_the_leaving_atom": 93}, {"atoms": "Si3–O5", "group": "OH", "length_ang": 1.727, "bond_order": 0.62, "charge": -0.85, "hydrogen_bonds_accepted": 1, "angle_from_the_leaving_atom": 120}, {"atoms": "Si3–O6", "group": "OH", "length_ang": 1.69, "bond_order": 0.71, "charge": -0.92, "hydrogen_bonds_accepted": 0, "angle_from_the_leaving_atom": 122}, {"atoms": "Si3–F7", "group": "F", "length_ang": 1.787, "bond_order": 0.44, "charge": -0.68, "hydrogen_bonds_accepted": 0, "angle_from_the_leaving_atom": 91}]}, {"point": "saddle 2", "what": "Between the two ends of its descents, Si3–C2 breaks and H24 moves from O10 to C2.", "unstable_mode_per_cm": "1332i", "that_mode_mostly_changes": ["O10–H24", "C2–H24"], "free_energy_at_25_C_kJ_per_mol": {"ωB97M-V": 161.6, "PBE0-D3(BJ)": 161.2, "r²SCAN-D4": 146.9, "LC-ωPBE-D3(BJ)": 165.6, "CCSD(T)": 171.3, "ωB97M-V in C-PCM": 162.4}, "energy_without_thermal_terms_by_ωB97M-V_kJ_per_mol": 103.8, "centre": "Si3", "centre's_charge": 1.87, "centre's_neighbours": [{"atoms": "Si3–C2", "group": "CH₂(C), which leaves", "length_ang": 2.14, "bond_order": 0.41, "charge": -0.73}, {"atoms": "Si3–O4", "group": "OH", "length_ang": 1.673, "bond_order": 0.71, "charge": -0.92, "hydrogen_bonds_accepted": 0, "angle_from_the_leaving_atom": 87}, {"atoms": "Si3–O5", "group": "OH", "length_ang": 1.682, "bond_order": 0.68, "charge": -0.88, "hydrogen_bonds_accepted": 1, "angle_from_the_leaving_atom": 88}, {"atoms": "Si3–O6", "group": "OH", "length_ang": 1.677, "bond_order": 0.69, "charge": -0.92, "hydrogen_bonds_accepted": 0, "angle_from_the_leaving_atom": 93}, {"atoms": "Si3–F7", "group": "F", "length_ang": 1.733, "bond_order": 0.5, "charge": -0.65, "hydrogen_bonds_accepted": 0, "angle_from_the_leaving_atom": 176}], "other_changing_bonds": [{"atoms": "C2–H24", "length_ang": 1.388, "bond_order": 0.38}, {"atoms": "O10–H24", "length_ang": 1.256, "bond_order": 0.39}]}, {"point": "the products' complex", "molecules": "SiH₃O₃F + C₂H₆ + 3 H₂O", "free_energy_at_25_C_kJ_per_mol": {"ωB97M-V": -100.4, "PBE0-D3(BJ)": -93.4, "r²SCAN-D4": -103.3, "LC-ωPBE-D3(BJ)": -92.7, "CCSD(T)": -105.3, "ωB97M-V in C-PCM": -97.7}, "energy_without_thermal_terms_by_ωB97M-V_kJ_per_mol": -148.1, "centre": "Si3", "centre's_charge": 1.99, "centre's_neighbours": [{"atoms": "Si3–C2", "group": "CH₃(C), which leaves", "length_ang": 4.125, "bond_order": 0, "charge": -0.47}, {"atoms": "Si3–O4", "group": "OH", "length_ang": 1.619, "bond_order": 0.79, "charge": -0.95, "hydrogen_bonds_accepted": 0}, {"atoms": "Si3–O5", "group": "OH", "length_ang": 1.617, "bond_order": 0.79, "charge": -0.94, "hydrogen_bonds_accepted": 0}, {"atoms": "Si3–O6", "group": "OH", "length_ang": 1.622, "bond_order": 0.78, "charge": -0.94, "hydrogen_bonds_accepted": 0}, {"atoms": "Si3–F7", "group": "F", "length_ang": 1.619, "bond_order": 0.6, "charge": -0.6, "hydrogen_bonds_accepted": 0}], "imaginary_modes_counted_as_real_per_cm": ["83i", "32i"]}], "barrier": {"at_25_C_kJ_per_mol": {"ωB97M-V": 161.6, "PBE0-D3(BJ)": 161.2, "r²SCAN-D4": 146.9, "LC-ωPBE-D3(BJ)": 165.6, "CCSD(T)": 171.3, "ωB97M-V in C-PCM": 162.4}, "range_over_the_methods_kJ_per_mol": 24.4, "that_range_as_percent_of_ωB97M-V's_barrier": 15, "by_ωB97M-V_it_runs": "from the separate reactants to saddle 2", "its_parts_by_ωB97M-V_kJ_per_mol": {"energy_in_a_vacuum": 78.7, "the_continuum": 25.0, "zero_point_energy": 4.4, "thermal_enthalpy": -2.7, "minus_T_times_entropy": 56.2}, "the_same_rise_by_the_structures'_B3LYP-D4_kJ_per_mol": 182.2, "the_same_rise_in_repeats_kJ_per_mol": {"ωB97M-V/def2-QZVPPD": 163.7, "ωB97M-V by Psi4": 161.7}}, "rates": [{"celsius": 25, "barrier_by_ωB97M-V_kJ_per_mol": 161.6, "log10_of_the_rate_per_second_with_1_mol_per_L_of_etchant": {"ωB97M-V": -15.5, "PBE0-D3(BJ)": -15.4, "r²SCAN-D4": -12.9, "LC-ωPBE-D3(BJ)": -16.2, "CCSD(T)": -17.2, "ωB97M-V in C-PCM": -15.7}, "log10_of_the_dilute_rate_constant_from_the_separate_reactants_by_ωB97M-V_L_per_mol_s": -15.5}, {"celsius": 80, "barrier_by_ωB97M-V_kJ_per_mol": 172.2, "log10_of_the_rate_per_second_with_1_mol_per_L_of_etchant": {"ωB97M-V": -12.6, "PBE0-D3(BJ)": -12.5, "r²SCAN-D4": -10.4, "LC-ωPBE-D3(BJ)": -13.2, "CCSD(T)": -14.0, "ωB97M-V in C-PCM": -12.7}}], "another_path": {"mechanism": "dissociative: the bond breaks before the new group binds", "points": ["the reactants' complex", {"point": "saddle 3", "what": "Between the two ends of its descents, Si3–C2 breaks, H18 moves from O6 to O10, H19 moves from F7 to C2 and H24 moves from O10 to F7.", "unstable_mode_per_cm": "509i", "that_mode_mostly_changes": ["F7–H19", "C2–H19"], "free_energy_at_25_C_kJ_per_mol": {"ωB97M-V": 172.1, "PBE0-D3(BJ)": 164.2, "r²SCAN-D4": 151.0, "LC-ωPBE-D3(BJ)": 171.0, "CCSD(T)": 183.1, "ωB97M-V in C-PCM": 176.1}, "energy_without_thermal_terms_by_ωB97M-V_kJ_per_mol": 123.9, "centre": "Si3", "centre's_charge": 1.91, "centre's_neighbours": [{"atoms": "Si3–C2", "group": "CH₃(C), which leaves", "length_ang": 2.055, "bond_order": 0.39, "charge": -0.71}, {"atoms": "Si3–O4", "group": "OH", "length_ang": 1.612, "bond_order": 0.82, "charge": -0.93, "hydrogen_bonds_accepted": 0, "angle_from_the_leaving_atom": 103}, {"atoms": "Si3–O5", "group": "OH", "length_ang": 1.607, "bond_order": 0.84, "charge": -0.92, "hydrogen_bonds_accepted": 0, "angle_from_the_leaving_atom": 108}, {"atoms": "Si3–O6", "group": "OH", "length_ang": 1.609, "bond_order": 0.83, "charge": -0.92, "hydrogen_bonds_accepted": 0, "angle_from_the_leaving_atom": 108}], "other_changing_bonds": [{"atoms": "C2–H19", "length_ang": 1.238, "bond_order": 0.56}, {"atoms": "F7–H19", "length_ang": 1.419, "bond_order": 0.19}], "other_imaginary_modes_counted_as_real_per_cm": ["115i"]}, {"point": "intermediate 2", "what": "an intermediate with the bond broken and nothing in its place", "molecules": "SiH₂O₃ + C₂H₆ + HF + 3 H₂O", "free_energy_at_25_C_kJ_per_mol": {"ωB97M-V": 123.4, "PBE0-D3(BJ)": 119.2, "r²SCAN-D4": 109.3, "LC-ωPBE-D3(BJ)": 131.2, "CCSD(T)": 129.9, "ωB97M-V in C-PCM": 118.7}, "energy_without_thermal_terms_by_ωB97M-V_kJ_per_mol": 78.4, "centre": "Si3", "centre's_charge": 1.93, "centre's_neighbours": [{"atoms": "Si3–C2", "group": "CH₃(C), which leaves", "length_ang": 3.015, "bond_order": 0.03, "charge": -0.46}, {"atoms": "Si3–O4", "group": "OH", "length_ang": 1.582, "bond_order": 0.93, "charge": -0.9, "hydrogen_bonds_accepted": 0, "angle_from_the_leaving_atom": 99}, {"atoms": "Si3–O5", "group": "OH", "length_ang": 1.587, "bond_order": 0.91, "charge": -0.9, "hydrogen_bonds_accepted": 0, "angle_from_the_leaving_atom": 92}, {"atoms": "Si3–O6", "group": "O", "length_ang": 1.55, "bond_order": 1.1, "charge": -0.99, "hydrogen_bonds_accepted": 2, "angle_from_the_leaving_atom": 86}], "imaginary_modes_counted_as_real_per_cm": ["6i"]}, {"point": "saddle 4", "what": "Between the two ends of its descents, Si3–F7 forms, H18 moves from O9 to O6 and H24 moves from F7 to O9.", "unstable_mode_per_cm": "50i", "that_mode_mostly_changes": ["Si3–F7"], "free_energy_at_25_C_kJ_per_mol": {"ωB97M-V": 143.7, "PBE0-D3(BJ)": 145.7, "r²SCAN-D4": 134.6, "LC-ωPBE-D3(BJ)": 153.9, "CCSD(T)": 147.9, "ωB97M-V in C-PCM": 142.7}, "energy_without_thermal_terms_by_ωB97M-V_kJ_per_mol": 99.1, "centre": "Si3", "centre's_charge": 1.89, "centre's_neighbours": [{"atoms": "Si3–C2", "group": "CH₃(C), which leaves", "length_ang": 3.209, "bond_order": 0, "charge": -0.47}, {"atoms": "Si3–O4", "group": "OH", "length_ang": 1.596, "bond_order": 0.87, "charge": -0.91, "hydrogen_bonds_accepted": 0, "angle_from_the_leaving_atom": 89}, {"atoms": "Si3–O5", "group": "OH", "length_ang": 1.59, "bond_order": 0.89, "charge": -0.9, "hydrogen_bonds_accepted": 0, "angle_from_the_leaving_atom": 95}, {"atoms": "Si3–O6", "group": "O", "length_ang": 1.537, "bond_order": 1.23, "charge": -1.06, "hydrogen_bonds_accepted": 1, "angle_from_the_leaving_atom": 88}, {"atoms": "Si3–F7", "group": "FH", "length_ang": 3.146, "bond_order": 0.03, "charge": -0.57, "hydrogen_bonds_accepted": 0, "angle_from_the_leaving_atom": 157}], "other_changing_bonds": [{"atoms": "F7–H24", "length_ang": 0.991, "bond_order": 0.59}, {"atoms": "O9–H24", "length_ang": 1.487, "bond_order": 0.22}]}, "the products' complex"], "barrier_at_25_C_kJ_per_mol": {"ωB97M-V": 172.1, "PBE0-D3(BJ)": 164.2, "r²SCAN-D4": 151.0, "LC-ωPBE-D3(BJ)": 171.0, "CCSD(T)": 183.1, "ωB97M-V in C-PCM": 176.1}}, "net_reaction": {"about": "That bond's reaction with the neutral reagent, between separate molecules in the continuum with no explicit water, each at 1 mol/L but for water, which is pure. Against eight measured equilibria, ωB97M-V's net reactions are 28 kJ/mol (109%) too favourable for the four in which HF replaces a borate's OH, and 6 (47%) off on average for the rest. Against the NBS tables (Wagman et al., J. Phys. Chem. Ref. Data 11, Suppl. 2, 1982), ωB97M-V in SMD hydrates a lone HF 14 kJ/mol (43%) too weakly, and a water 4 kJ/mol (16%) too strongly, which by itself makes the side with HF too high.", "smiles": "CC[Si](O)(O)O + F >> CC + O[Si](O)(O)F", "free_energy_at_25_C_kJ_per_mol": {"ωB97M-V": -141.0, "PBE0-D3(BJ)": -134.4, "r²SCAN-D4": -147.9, "LC-ωPBE-D3(BJ)": -134.8, "CCSD(T)": -142.8, "ωB97M-V in C-PCM": -145.0}, "energy_without_thermal_terms_by_ωB97M-V_kJ_per_mol": -136.1}, "other_saddles_or_held_points": {"about": "These are the structures' own B3LYP-D4 energies, with no thermal terms, above the reactants' complex. None is on the paths above.", "list": [{"between": ["the reactants' complex", "an adduct"], "is_a_saddle": true, "energy_kJ_per_mol": 86.8, "changing_bonds_ang": ["Si–F 2.30", "O–H 1.03", "O–H 1.52"]}, {"between": ["an adduct", "an adduct"], "is_a_saddle": true, "energy_kJ_per_mol": 102.6, "changing_bonds_ang": ["O–H 1.53", "O–H 1.14", "O–H 1.03", "O–H 1.29"]}, {"between": ["the reactants' complex", "an adduct"], "is_a_saddle": true, "energy_kJ_per_mol": 104.7, "changing_bonds_ang": ["Si–O 1.92", "O–H 1.46", "F–H 2.27", "F–H 1.10", "O–H 1.05", "O–H 1.26"]}, {"between": ["the products' complex", "a side reaction's product"], "is_a_saddle": true, "energy_kJ_per_mol": 177.5, "changing_bonds_ang": ["C–Si 2.07", "C–H 1.38", "O–H 1.27"]}, {"between": ["the reactants' complex", "the products' complex"], "is_a_saddle": true, "energy_kJ_per_mol": 177.7, "changing_bonds_ang": ["C–Si 2.12", "C–H 1.40", "Si–F 1.77", "O–H 1.25"]}, {"between": ["the products' complex", "an adduct"], "is_a_saddle": true, "energy_kJ_per_mol": 178.7, "changing_bonds_ang": ["C–Si 2.07", "C–H 1.38", "O–H 1.27"]}]}, "starts_in_the_search": 7645, "doubts": ["Some of these results are doubtful; see the notes after them."], "series": ["Si(OH)₃ bound to an organic group, in which what changes is the group that leaves", "Si(OH)₃–C₂H₅ with each etchant"], "structures_ang": {"the separate cluster": ["C 0.640 1.720 -0.359", "C -0.434 0.664 -0.672", "Si -0.291 -0.899 0.307", "O -0.434 -0.674 1.936", "O 1.170 -1.565 -0.078", "O -1.525 -1.962 0.047", "H 0.486 2.636 -0.952", "H 0.624 2.011 0.705", "H 1.652 1.346 -0.582", "H -1.442 1.075 -0.488", "H -0.408 0.397 -1.744", "H 0.178 -0.059 2.366", "H 1.438 -2.386 0.362", "H -1.655 -2.305 -0.849"], "the reactants' complex": ["C -3.405 -1.480 0.220", "C -2.756 -0.304 0.969", "Si -1.012 0.056 0.474", "O -0.901 0.476 -1.144", "O -0.463 1.376 1.277", "O -0.091 -1.275 0.749", "F 2.815 -0.426 -2.293", "O 1.516 1.546 -1.868", "O 2.201 1.771 0.778", "O 2.610 -0.918 0.397", "H -2.863 -2.422 0.401", "H -4.449 -1.632 0.541", "H -3.417 -1.311 -0.869", "H -2.767 -0.489 2.058", "H -3.341 0.620 0.814", "H -1.158 -0.190 -1.800", "H 0.491 1.613 1.180", "H 0.887 -1.211 0.621", "H 1.834 1.827 -0.976", "H 0.597 1.221 -1.697", "H 2.250 0.436 -2.145", "H 2.832 2.320 1.269", "H 2.541 0.845 0.810", "H 2.812 -0.907 -0.564", "H 3.238 -1.539 0.798"], "saddle 1": ["C 0.032 -1.827 2.643", "C -0.977 -0.833 2.044", "Si -0.817 -0.636 0.196", "O 0.542 -1.214 -0.598", "O -1.863 -1.839 -0.409", "O -1.515 0.729 -0.487", "F 0.677 0.873 0.800", "O 1.738 2.195 -0.835", "O 2.213 0.101 -2.330", "O -0.603 3.053 -1.637", "H -0.049 -2.821 2.173", "H 1.069 -1.482 2.502", "H -0.129 -1.961 3.726", "H -2.004 -1.189 2.241", "H -0.886 0.146 2.537", "H 0.368 -2.067 -1.027", "H -2.699 -1.954 0.066", "H -2.297 0.506 -1.016", "H 1.248 1.566 -0.019", "H 0.944 2.648 -1.258", "H 2.039 1.496 -1.496", "H 3.101 -0.282 -2.258", "H 1.644 -0.435 -1.723", "H -0.788 2.998 -2.588", "H -0.991 2.231 -1.248"], "intermediate 1": ["C -1.355 0.303 -1.236", "C -1.298 1.426 -0.185", "Si -0.566 0.891 1.466", "O 1.023 1.594 1.110", "O 0.167 -0.666 1.607", "O -0.694 1.843 2.856", "F -2.093 0.085 1.924", "O 1.773 -1.522 -0.155", "O 2.380 0.802 -0.997", "O 0.331 -2.833 -1.881", "H -1.906 -0.577 -0.865", "H -0.345 -0.040 -1.513", "H -1.852 0.635 -2.162", "H -2.319 1.801 0.001", "H -0.723 2.275 -0.589", "H 1.661 1.508 1.834", "H -0.472 -1.351 1.856", "H -1.498 1.650 3.360", "H 1.908 1.044 -1.808", "H 1.219 -2.047 -0.826", "H 1.122 -1.207 0.593", "H 1.848 1.204 -0.241", "H 2.074 -0.643 -0.608", "H 0.165 -3.755 -1.625", "H -0.548 -2.420 -1.915"], "saddle 2": ["C -2.524 -0.762 0.305", "C -1.024 -0.806 -0.004", "Si -0.361 0.593 -1.481", "O -1.310 -0.255 -2.566", "O 1.209 0.089 -1.151", "O -1.076 1.886 -0.687", "F 0.226 1.639 -2.732", "O 2.364 0.377 2.354", "O 2.457 -1.638 0.547", "O -0.069 0.994 1.632", "H -3.103 -0.385 -0.551", "H -2.731 -0.093 1.156", "H -2.923 -1.756 0.563", "H -0.799 -1.542 -0.790", "H -0.483 -1.296 0.831", "H -1.320 0.148 -3.447", "H 1.876 0.495 -1.726", "H -1.000 2.721 -1.174", "H 2.511 -0.418 1.776", "H 1.989 -1.082 -0.123", "H 2.393 0.046 3.265", "H -0.100 1.873 1.216", "H 3.319 -1.841 0.152", "H -0.404 0.210 0.711", "H 0.883 0.804 1.925"], "the products' complex": ["C 0.517 -1.440 2.002", "C -0.018 -1.780 0.612", "Si -0.539 2.145 -0.546", "O -1.421 1.091 -1.401", "O -1.330 2.671 0.762", "O 0.940 1.606 -0.155", "F -0.358 3.484 -1.439", "O -2.101 0.898 2.617", "O 2.299 -0.007 -1.872", "O -0.167 -0.678 -2.953", "H -0.221 -1.677 2.787", "H 0.764 -0.369 2.085", "H 1.433 -2.007 2.236", "H -0.276 -2.848 0.529", "H 0.725 -1.556 -0.170", "H -0.977 0.416 -1.989", "H -1.619 2.009 1.446", "H 1.454 1.031 -0.775", "H -0.924 -1.199 0.378", "H -2.871 0.384 2.322", "H -1.406 0.235 2.759", "H 0.758 -0.555 -2.639", "H 2.806 -0.713 -1.439", "H 2.931 0.442 -2.457", "H -0.399 -1.585 -2.700"], "saddle 3": ["C -0.273 0.424 2.142", "C -1.143 0.036 0.942", "Si -0.256 0.688 -0.793", "O -0.413 2.290 -0.687", "O -1.160 0.201 -2.029", "O 1.306 0.308 -0.741", "F -0.405 -2.257 -0.123", "O -1.353 -2.383 -2.537", "O 1.346 3.754 0.666", "O 2.126 -2.203 -0.636", "H -0.903 0.658 3.012", "H 0.352 1.305 1.937", "H 0.395 -0.408 2.410", "H -1.889 -0.734 1.231", "H -1.873 0.812 0.643", "H 0.260 2.826 -0.182", "H -1.271 -0.762 -2.286", "H 1.671 -0.625 -0.708", "H -0.754 -0.950 0.303", "H -1.041 -2.544 -1.608", "H -2.267 -2.708 -2.565", "H 2.235 3.697 0.278", "H 1.448 3.393 1.561", "H 1.194 -2.426 -0.373", "H 2.670 -2.392 0.143"], "intermediate 2": ["C -0.560 0.083 2.339", "C -1.550 -0.244 1.226", "Si -0.274 0.268 -1.457", "O -0.495 1.830 -1.557", "O -1.394 -0.566 -2.210", "O 1.000 -0.377 -0.853", "F 1.343 -2.760 -0.754", "O 2.738 1.316 0.460", "O 1.173 3.367 -0.387", "O -1.072 -3.136 -2.102", "H 0.467 0.166 1.951", "H -0.563 -0.704 3.110", "H -0.811 1.036 2.831", "H -2.586 -0.321 1.595", "H -1.585 0.573 0.475", "H 0.157 2.481 -1.090", "H -1.327 -1.584 -2.195", "H 1.225 -1.746 -0.781", "H -1.312 -1.197 0.729", "H 2.169 0.630 0.035", "H 2.666 1.142 1.412", "H 1.806 2.715 0.019", "H 0.761 3.829 0.360", "H -0.232 -3.231 -1.605", "H -1.744 -3.568 -1.550"], "saddle 4": ["C 1.186 -2.077 2.502", "C -0.075 -1.941 1.654", "Si -0.047 0.888 0.139", "O -1.107 0.298 -0.899", "O -0.729 1.691 1.330", "O 1.477 0.744 0.008", "F 0.399 2.871 -2.262", "O -3.303 1.917 1.588", "O 2.032 1.046 -2.561", "O -0.118 -0.694 -3.108", "H 0.949 -2.070 3.579", "H 1.889 -1.251 2.311", "H 1.714 -3.020 2.284", "H -0.790 -2.759 1.842", "H 0.157 -1.960 0.577", "H -0.761 -0.140 -1.745", "H -1.737 1.765 1.407", "H 2.057 0.833 -1.585", "H -0.615 -1.006 1.889", "H -3.731 2.215 0.768", "H -3.722 1.064 1.789", "H 0.747 -0.232 -3.144", "H 2.937 1.260 -2.838", "H 1.095 2.197 -2.472", "H 0.098 -1.638 -3.055"]}, "notes_on_the_results": {"doubts": ["For saddle 3: a further imaginary mode of 115i cm⁻¹ remained, though it was pushed along that mode and relaxed again."]}, "run_times": ["search by a learned potential (OrbMol-v2) plus a model of solvation (25 atoms): 873 s on 32 vCPUs (AMD EPYC).", "convergence of saddles, with the descents to their ends, by B3LYP-D4 in C-PCM water, in PySCF, 15 runs (25 atoms): 68 to 917 s each on 8 vCPUs (AMD EPYC, Intel Xeon).", "relaxation of the lowest candidates by B3LYP-D4 in C-PCM water, in PySCF, 5 runs (25 atoms): 149 to 378 s each on 8 vCPUs (AMD EPYC).", "vibrations by B3LYP-D4 in C-PCM water, in PySCF, 8 runs (25 atoms): 470 to 646 s each on 16 vCPUs (AMD EPYC, Intel Xeon).", "def2-TZVPD single points in PySCF, in four functionals in SMD water, and in ωB97M-V also in C-PCM and a vacuum, 15 runs (2 to 25 atoms): 11 to 780 s each on 4 vCPUs (AMD EPYC, Intel Xeon).", "search by a learned potential (OrbMol-v2) plus a model of solvation, 2 runs (11 to 14 atoms): 41 to 238 s each on 16 vCPUs (AMD EPYC).", "relaxation of the lowest candidates by B3LYP-D4 in C-PCM water, in PySCF, 5 runs (2 to 14 atoms): 12 to 283 s each on 4 vCPUs (AMD EPYC).", "vibrations by B3LYP-D4 in C-PCM water, in PySCF, 5 runs (2 to 14 atoms): 7 to 246 s each on 4 vCPUs (AMD EPYC, Intel Xeon).", "search by a learned potential (OrbMol-v2) plus a model of solvation, 3 runs (2 to 8 atoms): 11 to 142 s each on 4 vCPUs (AMD EPYC).", "ωB97M-V/def2-QZVPPD single point in SMD water, in PySCF, 8 runs (25 atoms): 248 to 412 s each on 8 vCPUs (AMD EPYC, Intel Xeon).", "ωB97M-V/def2-QZVPPD single point in SMD water, in PySCF, 2 runs (11 to 14 atoms): 45 to 132 s each on 4 vCPUs (AMD EPYC, Intel Xeon)."]}